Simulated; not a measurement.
{"formula": "Hf3ZrSb2P2", "space_group": "P3m1", "property": "electric field gradients and quadrupole couplings", "method": {"name": "r²SCAN", "program": "dft", "known_error": "In our tests on 74 crystals, 83 quadrupole couplings of various elements lay typically 10% from the measured ones, and within 25% four times in five, though small ones can be far off."}, "notes": ["The gradients are for atoms at rest. Vzz is the tensor's principal value of largest size. A coupling is the size of eQVzz/h, for the isotope's tabulated quadrupole moment Q (Stone, IAEA, INDC(NDS)-0833, 2021). A site's number counts its element's sites in the structure's order.", "Spin–orbit coupling is left out, which can move the gradients at and beside Hf and Sb. In our tests it moved some heavy elements' by next to nothing, and Bi's in Bi₂Se₃ by over half."], "values": {"sites": {"Hf1": {"Vzz_1e21_V_per_m2": -4.72, "asymmetry": 0.0, "isotope": "177Hf", "quadrupole_coupling_size_MHz": 385, "highest_NQR_line_MHz": 82.5}, "Hf2": {"Vzz_1e21_V_per_m2": -5.28, "asymmetry": 0.0, "isotope": "177Hf", "quadrupole_coupling_size_MHz": 430, "highest_NQR_line_MHz": 92.2}, "Hf3": {"Vzz_1e21_V_per_m2": -5.63, "asymmetry": 0.0, "isotope": "177Hf", "quadrupole_coupling_size_MHz": 459, "highest_NQR_line_MHz": 98.3}, "Zr": {"Vzz_1e21_V_per_m2": -1.63, "asymmetry": 0.0, "isotope": "91Zr", "quadrupole_coupling_size_MHz": 6.94, "highest_NQR_line_MHz": 2.08}, "Sb1": {"Vzz_1e21_V_per_m2": -4.09, "asymmetry": 0.0, "Vzz_axis": "along c", "isotope": "121Sb", "quadrupole_coupling_size_MHz": 53.6, "highest_NQR_line_MHz": 16.1}, "Sb2": {"Vzz_1e21_V_per_m2": -3.22, "asymmetry": 0.0, "Vzz_axis": "along c", "isotope": "121Sb", "quadrupole_coupling_size_MHz": 42.3, "highest_NQR_line_MHz": 12.7}, "P1": {"Vzz_1e21_V_per_m2": 0.21, "asymmetry": 0.0}, "P2": {"Vzz_1e21_V_per_m2": 0.44, "asymmetry": 0.0}}}, "structure": {"cell": {"a": 3.815, "c": 13.157}, "sites": [["Hf", "1a", 0, 0, 0], ["Hf", "1a", 0, 0, 0.2933], ["Hf", "1b", "1/3", "2/3", 0.4973], ["Zr", "1b", "1/3", "2/3", 0.7936], ["Sb", "1a", 0, 0, 0.6438], ["Sb", "1b", "1/3", "2/3", 0.1468], ["P", "1c", "2/3", "1/3", 0.3953], ["P", "1c", "2/3", "1/3", 0.8991]], "relaxed_in": "r²SCAN", "starting_structure": "a calculated one from the Open Quantum Materials Database"}, "ground_state": {"method": "r²SCAN", "program": "dft", "energy_above_hull_meV_per_atom": 0, "magnetic_order": "none"}, "notes_on_the_results": {"notes": ["By Löwdin's projections, Sb1's p orbital along the axis of Vzz holds 1.28 electrons, and the two across it 1.22 each on average; Sb2's p orbital along the axis of Vzz holds 1.28 electrons, and the two across it 1.22 each on average. These counts move charge from anions to cations, so they compare only between sites with like neighbours, and to about 0.03 electron. In our tests an imbalance of under 0.2 electron followed the gradient poorly.", "At Hf1, Hf2, Hf3, Zr, P1 and P2, a coarser mesh of k-points may change the gradient by up to a quarter, or by 0.04 × 10²¹ V/m² where it is small."]}, "run_times": {"this_property": ["r²SCAN single point with electric field gradients, 2 runs (8 atoms): 17 s (1,445 k-points) and 27 s (3,087 k-points) on 16 vCPUs (AMD EPYC).", "r²SCAN single point (8 atoms, 676 k-points): 45 s on 4 vCPUs (AMD EPYC).", "Together these used 15 vCPU-minutes."]}}